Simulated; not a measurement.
{"formula": "Ag2NiO2", "space_group": "R-3m", "property": "shifts of the vibrations at Γ with pressure", "method": {"name": "harmonic modes at Γ, from force constants by displacements in r²SCAN+U, in cells with 2% less and more volume, with the shape and atoms relaxed, in the same magnetic order", "program": "The DFT code, with our own scripts for the modes and their slopes", "known_error": "In our only test on a metal, Sb, the slope was nearly twice the measured one, while in 14 insulators without moments, half of 62 measured slopes, all under 10 cm⁻¹ per GPa, were met within 0.4."}, "notes": ["A Grüneisen parameter is −d ln ν/d ln V, and a slope is that times the frequency over the bulk modulus, both at zero pressure and 0 K.", "In our tests, two codes' Grüneisen parameters differed by up to 0.15 for lines above 170 cm⁻¹, and mostly by up to 0.4 for those from 90 to 150, and none under 90 was compared. For a line near 90 cm⁻¹ that pressure softens fast, they were −5.9 and −4.4.", "In our tests on 20 non-magnetic metals in r²SCAN, 1.5 times the k-points along each axis changed the highest line's Grüneisen parameter by 3% or less in 18, and by 10 and 14% in the other two.", "The k-points can move a metal's low modes far: in our tests a denser mesh raised one by half in one metal, and made a large imaginary one real in another.", "The remaining notes are on the crystal's structure and ground state.", "r²SCAN+U can choose the wrong magnetic order, or give one to a crystal that really has none."], "caution": "Some of these results are doubtful; see the notes after them.", "structure": {"cell": {"a": 2.967, "c": 23.437}, "sites": [["Ag", "6c", 0, 0, 0.2146], ["Ni", "3a", 0, 0, 0], ["O", "6c", 0, 0, 0.3788]], "relaxed_in": "r²SCAN+U (U = 2.4 eV on Ni)", "starting_structure": "a measured one from the Crystallography Open Database"}, "values": {"highest_mode_slope_cm-1_per_GPa": 4.5, "highest_mode_gruneisen_parameter": 1.58, "least_gruneisen_parameter_of_modes_from_50_cm-1": 1.4, "modes": [{"frequency_cm-1": 66, "symmetry": "Eu", "allowed_in": "infrared", "gruneisen_parameter": 4.0, "slope_cm-1_per_GPa": 1.8, "kinetic_energy_and_motion": "Ni 46%, Ag 30%, O 24%"}, {"frequency_cm-1": 82, "symmetry": "Eg", "allowed_in": "Raman", "gruneisen_parameter": 2.7, "slope_cm-1_per_GPa": 1.5, "kinetic_energy_and_motion": "Ag 100%"}, {"frequency_cm-1": 172, "symmetry": "A1g", "allowed_in": "Raman", "gruneisen_parameter": 2.7, "slope_cm-1_per_GPa": 3.1, "kinetic_energy_and_motion": "Ag 99%"}, {"frequency_cm-1": 196, "symmetry": "A2u", "allowed_in": "infrared", "gruneisen_parameter": 2.09, "slope_cm-1_per_GPa": 2.8, "kinetic_energy_and_motion": "Ni 47%, Ag 30%, O 24%"}, {"frequency_cm-1": 239, "symmetry": "Eg", "allowed_in": "Raman", "gruneisen_parameter": 1.59, "slope_cm-1_per_GPa": 2.5, "kinetic_energy_and_motion": "O 100%; stretches Ni–O"}, {"frequency_cm-1": 406, "symmetry": "A1g", "allowed_in": "Raman", "gruneisen_parameter": 1.4, "slope_cm-1_per_GPa": 3.8, "kinetic_energy_and_motion": "O 99%; stretches Ni–O"}, {"frequency_cm-1": 417, "symmetry": "Eu", "allowed_in": "infrared", "gruneisen_parameter": 1.71, "slope_cm-1_per_GPa": 4.8, "kinetic_energy_and_motion": "O 65%, Ni 35%; stretches Ni–O"}, {"frequency_cm-1": 425, "symmetry": "A2u", "allowed_in": "infrared", "gruneisen_parameter": 1.58, "slope_cm-1_per_GPa": 4.5, "kinetic_energy_and_motion": "O 66%, Ni 34%; stretches Ni–O"}], "bulk_modulus_GPa": 149, "percent_change_of_axes_for_1_percent_of_volume": {"a": 0.36, "c": 0.28}}, "ground_state": {"method": "r²SCAN+U", "program": "dft", "energy_above_hull_meV_per_atom": 32, "magnetic_order": "antiferromagnetic"}, "notes_on_the_results": {"notes": ["In frozen waves, with the same functional and other k-points, the mode nearest to the one at 239 cm⁻¹ lies at 228, so that frequency is doubtful.", "If it's really a metal, free electrons largely hide the infrared lines.", "A separate calculation of its harmonic spectrum, by frozen waves, found no imaginary mode at its own wavevectors.", "The remaining notes are on the crystal's structure and ground state.", "The crystal comes out as a metal with its U, which suits insulators: a U favours moments, and an order of charges or orbitals that would open a gap can be missed."]}, "run_times": {"this_property": ["r²SCAN+U relaxation in a fixed cell, 5 runs (10 atoms, 968 k-points, spin-polarised): from 17 s (4 steps) to 22 s (2 steps) on 16 vCPUs (AMD EPYC), summing to 94 s.", "r²SCAN+U finite-difference Γ-point phonons with their ground state, 3 runs (10 atoms, 968 k-points, spin-polarised): 14 to 19 min each on 16 vCPUs (AMD EPYC), summing to 50 min.", "Together these used 14 vCPU-hours."]}}